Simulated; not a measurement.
{"formula": "Bi2Cu2ZrO4Se2", "space_group": "I4/mmm", "property": "elastic stiffness", "method": {"name": "r²SCAN, from the stresses under strains of about 1% with the atoms relaxed, at 0 K", "program": "dft", "known_error": "In our tests of r²SCAN on semiconductors and insulators without moments, the bulk modulus was typically 6% from the measured one (167 crystals), and the shear modulus 4%, mostly too high (57)."}, "notes": ["The constants are the independent ones, in Voigt's notation, with x along a and y in the plane of a and b.", "The first three moduli are a polycrystal's, as Hill's means of Reuss's and Voigt's bounds, and they give the sound speeds and the Debye temperature. The hydrostatic bulk modulus is a single crystal's, in the limit of zero pressure. The minimum conductivity is Cahill's estimate of what vibrations alone would carry in the same solid fully disordered, at high temperature, and isn't the crystal's.", "An elastically stable crystal can still have unstable vibrations.", "The values leave out spin–orbit coupling.", "The remaining notes are on the crystal's structure and ground state.", "r²SCAN binds monovalent Cu in oxides too weakly against divalent Cu and the metal, by about 0.1 eV for each Cu atom in our test against measurement. So it makes Cu₂O unstable against CuO and Cu, though the real one is stable.", "The ground state's two gaps alone don't show whether spin–orbit coupling has inverted the bands.", "r²SCAN puts Cu's and Ag's filled d levels too high, so such a compound's gap is typically 0.8 to 1.5 eV too narrow, and can close.", "With spin–orbit coupling a gap in r²SCAN is usually too narrow, unless the bands are inverted, so it needn't be nearer the real one than the gap without."], "values": {"bulk_modulus_GPa": 114, "shear_modulus_GPa": 52.1, "young_modulus_GPa": 136, "poisson_ratio": 0.3, "elastically_stable": true, "elastic_constants_GPa": {"C11": 209, "C12": 108, "C13": 66.5, "C33": 154, "C44": 38.3, "C66": 87.0}, "density_g_per_cm3": 8.41, "hydrostatic_bulk_modulus_GPa": 111, "bulk_modulus_bounds_GPa": [111, 117], "shear_modulus_bounds_GPa": [49.4, 54.8], "universal_anisotropy_index": 0.59, "bulk_over_shear_modulus": 2.19, "young_moduli_along_x_y_z_GPa": [145, 145, 126], "linear_compressibilities_along_x_y_z_per_TPa": [2.19, 2.19, 4.6], "longitudinal_sound_speed_km_per_s": 4.68, "transverse_sound_speed_km_per_s": 2.49, "mean_sound_speed_km_per_s": 2.78, "debye_temperature_K": 333, "minimum_lattice_thermal_conductivity_W_per_m_K": 0.87}, "structure": {"cell": {"a": 3.771, "c": 23.832}, "sites": [["Bi", "4e", 0, 0, 0.3927], ["Cu", "4d", 0, 0.5, 0.25], ["Zr", "2a", 0, 0, 0], ["O", "8g", 0, 0.5, 0.0522], ["Se", "4e", 0, 0, 0.1815]], "relaxed_in": "r²SCAN", "starting_structure": "a calculated one from the Alexandria database"}, "ground_state": {"method": "r²SCAN", "program": "dft", "energy_above_hull_meV_per_atom": 52, "magnetic_order": "none"}, "run_times": {"this_property": ["r²SCAN relaxation in a fixed cell for the elastic constants, 5 runs (11 atoms, 324 k-points): from 12 s (4 steps) to 44 s (5 steps) on 16 vCPUs, summing to 2.4 min."]}}